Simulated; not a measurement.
{"formula": "Sr2Cu2Ag", "space_group": "Immm", "property": "orbital make-up of the electronic states", "method": {"name": "r²SCAN, with Löwdin's projections of the states", "program": "our DFT code", "known_error": "In our tests on 61 crystals, our DFT code and VASP agreed within 0.05 eV on a centre and 1 point on a share nine times in ten, but another choice of orbitals often changes a share by 10 to 60% of itself, and typically moves a centre by 0.1 eV, or by 0.3 for an early metal's d and 0.7 for a metal's p."}, "notes": ["Our DFT code projects the states on free atoms' orbitals, made orthogonal by Löwdin's method, and our own script averages over energy, so counts and shares are approximate.", "A shell's centre is the mean energy of the middle 80% of its filled states, over all its element's atoms, and its marks are the means around their 10% and 90% points. Its count includes its share of the bonds, so a formally empty shell has one too.", "Energies are from the Fermi level, and states are counted down to −12 eV. A shell may have gaps between its marks, so its centre is a mean and needn't be a level. Weight in a distant band can pull a mark far out, and the centre too.", "Densities of states are of both spins, and are converged to about 5%, except beside narrow peaks and in dips. Those at the Fermi level are averaged over about 0.1 eV, so beside a steep edge they take in its tail.", "The rest of the states lies in shells that aren't named, such as most elements' outer s, or in no orbital, as between the atoms. Most metals' empty p shells aren't projected on, so their neighbours' counts and shares take in part of that weight.", "The empty d shell of Sr is projected on for the shares, and not for the counts.", "The d shell of Sr is wide enough to take in part of the neighbours' states, so its weight at the Fermi level can be too high."], "structure": {"cell": {"a": 4.532, "b": 5.71, "c": 9.311}, "sites": [["Sr", "4i", 0, 0, 0.2997], ["Cu", "4g", 0, 0.2731, 0], ["Ag", "2b", 0, 0.5, 0.5]], "relaxed_in": "r²SCAN", "starting_structure": "a calculated one from the Open Quantum Materials Database"}, "values": {"filled_shells": {"Cu 3d": {"electrons_per_atom": 9.9, "centre_eV": -2.79, "lower_mark_eV": -3.2, "upper_mark_eV": -2.3}, "Ag 4d": {"electrons_per_atom": 9.9, "centre_eV": -4.99, "lower_mark_eV": -5.3, "upper_mark_eV": -4.3}}, "states_at_the_fermi_level_per_eV_per_atom": 0.4, "mean_states_per_eV_per_atom_in_ranges_from_the_fermi_level": {"−1.5 to 0 eV": 0.38, "−0.3 to 0 eV": 0.52, "0 to 0.3 eV": 0.42, "0 to 1.5 eV": 0.64}, "shares_at_the_fermi_level_percent": {"Sr 4d": 53, "Cu 3d": 8, "Ag 4d": 1, "the rest": 38}, "states_at_the_fermi_level_per_eV_per_atom_of_its_element": {"Sr 4d": 0.53, "Cu 3d": 0.077, "Ag 4d": 0.028}}, "ground_state": {"method": "r²SCAN", "program": "our DFT code", "energy_above_hull_meV_per_atom": 87, "magnetic_order": "none"}, "notes_on_the_results": {"notes": ["Within 1.5 eV of the Fermi level the density of states, per eV and atom and averaged over about 0.1 eV, is highest (0.91) at +1.15 eV. Within 1.5 eV of the Fermi level it is lowest (0.26) at −1.10 eV."]}, "run_times": {"this_property": ["Our DFT code, r²SCAN single point with density of states, 2 runs (5 atoms, 9×9×9 k-mesh, 16×16×16 k-mesh for the density of states): 19 to 23 s each on 16 vCPUs (AMD EPYC).", "Of these, the runs added for the analysis of the shells (methods run: r²SCAN) used 6.1 vCPU-minutes.", "Of these, the runs added for the analysis of the Fermi level (methods run: r²SCAN) used 5.1 vCPU-minutes.", "A calculation may also rest on runs that weren't added for it."]}}